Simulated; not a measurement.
{"material": "amorphous Ga₂Ti₂O₇ on monolayer MoSe₂", "family": "amorphous insulators on monolayer channels", "design": {"channel": "MoSe2", "host": "Ga", "guest": "Ti", "share": 0.5, "nitrogen": 0}, "what": "one cell of amorphous Ga₂Ti₂O₇", "formula": "Ga20Ti20O70", "method": "Quenched from the melt with the learned potential PET-MAD, which also gave the vibrations, and relaxed with its cell in r²SCAN (our DFT code). The gap with vibrations is from one snapshot, so its difference from the gap at rest is noisy. A gap is at Γ. It passes over one filled level for every 20 anions, and up to as many empty ones that are spread over fewer than ten atoms. The optical permittivity is from r²SCAN in VASP.", "check_against_measurements": {"summary": "This method failed its check, against 20 barriers for holes by photoemission on MoS₂ and WS₂ of one or more layers. A change of insulator was 1.31 eV off (root mean square), where 0.5 was allowed and predicting no change gives 1.28. The values were 1.0 eV off, and the worst, one each of TiO₂ and ZnO, 2.5 eV. Three changes of channel on silica were 0.95 eV off, against 0.57. Six conduction edges by internal photoemission were from 0.4 eV too low to 1.4 eV too high. These figures are from before hydrogen was tethered to the anions in the melt. The channel's gap, which the barrier for electrons subtracts, is unchecked, as are the density, the permittivity and the bonds.", "properties": {}}, "caveats": ["By our own rule, a cell is partly crystallised if its cations' strongest Bragg peak is over half a perfect crystal's. Glassy ones have 0.15 to 0.4 of it, and some lie between.", "The hybrid's gaps of these glasses can miss those of real films by about 2 eV either way. Silica's is 9.9 eV against a measured 8.9 (Afanas'ev and Stesmans, 2000)."], "quench_ps": 14.7, "partly_crystallised": false, "density_g_cm3": 3.934, "optical_permittivity_zz": 3.951, "gap_ev": {"r2scan": 3.601, "hse06": 4.855, "dielectric_dependent_pbe0": 5.656, "dielectric_dependent_pbe0_with_vibrations": 5.431}, "cations": {"Ga": {"anions_around": 4.35, "median_bond_angstrom": 1.868}, "Ti": {"anions_around": 5.2, "median_bond_angstrom": 1.898}}, "largest_force_left_ev_angstrom": 0.043, "structure_from_learned_potential": {"lattice_angstrom": [[11.383, 0.0, 0.0], [0.0, 11.383, 0.0], [0.0, 0.0, 11.383]], "sites_fractional": [["O", 0.2134, 0.4566, 0.1806], ["Ga", 0.7934, 0.2495, 0.7272], ["O", 0.677, 0.6478, 0.6602], ["O", 0.2496, 0.041, 0.4075], ["Ga", 0.9945, 0.0961, 0.147], ["O", 0.4661, 0.5337, 0.6889], ["Ga", 0.8446, 0.4005, 0.9209], ["O", 0.4344, 0.4079, 0.4243], ["O", 0.825, 0.0298, 0.5402], ["Ti", 0.9258, 0.5616, 0.3818], ["O", 0.1615, 0.2945, 0.8322], ["Ti", 0.5373, 0.6107, 0.3089], ["O", 0.6278, 0.9308, 0.0905], ["Ti", 0.1132, 0.2725, 0.9755], ["O", 0.7408, 0.0189, 0.9129], ["O", 0.8248, 0.5298, 0.0177], ["O", 0.2648, 0.9191, 0.905], ["Ti", 0.3429, 0.9787, 0.7727], ["Ga", 0.3121, 0.2858, 0.7748], ["O", 0.233, 0.8157, 0.5119], ["O", 0.7516, 0.9131, 0.3321], ["Ga", 0.2423, 0.1447, 0.1787], ["Ga", 0.887, 0.9599, 0.4026], ["O", 0.6234, 0.1571, 0.2026], ["Ti", 0.3518, 0.4103, 0.2861], ["O", 0.2101, 0.4175, 0.3929], ["O", 0.352, 0.1325, 0.826], ["O", 0.0947, 0.2341, 0.1851], ["Ga", 0.5911, 0.9119, 0.3873], ["Ti", 0.4197, 0.2931, 0.0257], ["O", 0.296, 0.3427, 0.6196], ["O", 0.6367, 0.5309, 0.4079], ["Ti", 0.4625, 0.3195, 0.5637], ["O", 0.4733, 0.1808, 0.4997], ["O", 0.2783, 0.7664, 0.0644], ["Ti", 0.7866, 0.8825, 0.0002], ["O", 0.9062, 0.6614, 0.7177], ["Ti", 0.7593, 0.7437, 0.7667], ["O", 0.3679, 0.6223, 0.9109], ["Ti", 0.2249, 0.6328, 0.1594], ["O", 0.0603, 0.4428, 0.6366], ["Ga", 0.3958, 0.1086, 0.3811], ["Ti", 0.532, 0.1414, 0.8171], ["O", 0.2679, 0.2377, 0.0396], ["O", 0.6665, 0.1426, 0.7093], ["O", 0.6139, 0.3938, 0.5805], ["O", 0.4515, 0.3748, 0.1516], ["Ti", 0.5371, 0.0444, 0.1345], ["Ti", 0.9253, 0.2084, 0.4572], ["O", 0.3498, 0.7961, 0.7344], ["O", 0.5887, 0.7661, 0.3127], ["O", 0.0358, 0.9008, 0.6798], ["O", 0.8932, 0.9785, 0.0697], ["Ga", 0.7301, 0.3883, 0.4707], ["O", 0.2525, 0.5922, 0.5935], ["O", 0.0517, 0.613, 0.4584], ["O", 0.7684, 0.26, 0.9024], ["O", 0.47, 0.6741, 0.4972], ["O", 0.6123, 0.596, 0.1672], ["O", 0.7522, 0.8814, 0.7021], ["O", 0.2596, 0.0145, 0.6433], ["O", 0.8549, 0.6874, 0.3331], ["O", 0.029, 0.1389, 0.9726], ["Ga", 0.9436, 0.0275, 0.6611], ["O", 0.8329, 0.2757, 0.5716], ["O", 0.5646, 0.9408, 0.5366], ["Ga", 0.4691, 0.518, 0.8485], ["Ti", 0.1629, 0.9856, 0.5213], ["Ga", 0.0084, 0.7786, 0.78], ["O", 0.3859, 0.5764, 0.2608], ["O", 0.4815, 0.2701, 0.7274], ["O", 0.0303, 0.8916, 0.4239], ["O", 0.8615, 0.1993, 0.1037], ["O", 0.1356, 0.7038, 0.8351], ["O", 0.4896, 0.0011, 0.3016], ["Ga", 0.9753, 0.5259, 0.0871], ["Ti", 0.3407, 0.7187, 0.5894], ["Ga", 0.7427, 0.7693, 0.2537], ["Ti", 0.6805, 0.6167, 0.0218], ["O", 0.3879, 0.3821, 0.896], ["O", 0.7843, 0.2876, 0.3589], ["O", 0.5062, 0.9901, 0.7738], ["O", 0.8353, 0.4142, 0.7604], ["O", 0.6743, 0.7397, 0.9075], ["O", 0.9682, 0.4763, 0.2432], ["O", 0.525, 0.1699, 0.9836], ["O", 0.1418, 0.0125, 0.1537], ["O", 0.3333, 0.2263, 0.2847], ["Ga", 0.7717, 0.1906, 0.2335], ["Ga", 0.2543, 0.9261, 0.0703], ["Ga", 0.1157, 0.7539, 0.416], ["Ti", 0.1887, 0.451, 0.5524], ["O", 0.3655, 0.034, 0.1177], ["O", 0.0889, 0.6306, 0.0772], ["O", 0.0147, 0.3199, 0.4118], ["O", 0.7819, 0.7491, 0.1034], ["O", 0.6071, 0.5122, 0.9292], ["O", 0.0378, 0.1032, 0.5401], ["Ga", 0.098, 0.3718, 0.2757], ["Ga", 0.9179, 0.5101, 0.6589], ["O", 0.1823, 0.7164, 0.2788], ["O", 0.9974, 0.3942, 0.9888], ["Ga", 0.6766, 0.0019, 0.627], ["Ti", 0.854, 0.121, 0.9451], ["Ti", 0.2763, 0.7441, 0.8853], ["Ti", 0.5741, 0.5682, 0.5769], ["O", 0.904, 0.1325, 0.7744], ["O", 0.9098, 0.0986, 0.311], ["O", 0.8846, 0.8151, 0.8822], ["O", 0.8445, 0.5018, 0.51]]}, "structure_after_r2scan": {"lattice_angstrom": [[11.361, 0.307, -0.096], [0.307, 11.398, -0.071], [-0.096, -0.071, 11.327]], "sites_fractional": [["O", 0.2143, 0.4569, 0.1819], ["Ga", 0.7887, 0.2485, 0.7215], ["O", 0.6786, 0.6374, 0.6619], ["O", 0.2524, 0.0484, 0.4048], ["Ga", 0.9973, 0.0953, 0.1452], ["O", 0.4674, 0.5272, 0.6866], ["Ga", 0.8303, 0.4016, 0.9202], ["O", 0.4307, 0.4104, 0.4339], ["O", 0.8233, 0.0209, 0.5425], ["Ti", 0.9264, 0.5632, 0.3855], ["O", 0.1574, 0.2922, 0.8314], ["Ti", 0.5346, 0.6157, 0.3072], ["O", 0.6319, 0.9342, 0.0918], ["Ti", 0.1081, 0.2675, 0.9729], ["O", 0.742, 0.0201, 0.9143], ["O", 0.8205, 0.5331, 0.0172], ["O", 0.2782, 0.9216, 0.9067], ["Ti", 0.3498, 0.9789, 0.7721], ["Ga", 0.3089, 0.2923, 0.7777], ["O", 0.2354, 0.8164, 0.5012], ["O", 0.7481, 0.9171, 0.3278], ["Ga", 0.2444, 0.1466, 0.1781], ["Ga", 0.8832, 0.9598, 0.4003], ["O", 0.6216, 0.1607, 0.207], ["Ti", 0.3514, 0.4153, 0.291], ["O", 0.2081, 0.4231, 0.3943], ["O", 0.3554, 0.1363, 0.8187], ["O", 0.0934, 0.2364, 0.1809], ["Ga", 0.5914, 0.9154, 0.3885], ["Ti", 0.4139, 0.2982, 0.0295], ["O", 0.2978, 0.3498, 0.6242], ["O", 0.6336, 0.527, 0.4047], ["Ti", 0.4666, 0.3241, 0.5722], ["O", 0.4721, 0.1833, 0.5086], ["O", 0.2717, 0.7647, 0.0645], ["Ti", 0.7915, 0.8842, 0.0044], ["O", 0.9078, 0.6541, 0.7234], ["Ti", 0.7569, 0.7374, 0.7685], ["O", 0.3924, 0.6327, 0.9122], ["Ti", 0.217, 0.6308, 0.1538], ["O", 0.0636, 0.4434, 0.6373], ["Ga", 0.3955, 0.1168, 0.3865], ["Ti", 0.5343, 0.1411, 0.8189], ["O", 0.2663, 0.2397, 0.0393], ["O", 0.6653, 0.1416, 0.7073], ["O", 0.6203, 0.3898, 0.5798], ["O", 0.4515, 0.376, 0.1568], ["Ti", 0.5376, 0.0493, 0.1368], ["Ti", 0.9324, 0.2095, 0.4516], ["O", 0.3549, 0.7986, 0.7316], ["O", 0.5876, 0.769, 0.3153], ["O", 0.0341, 0.8903, 0.6854], ["O", 0.9009, 0.9726, 0.0709], ["Ga", 0.7328, 0.3893, 0.4662], ["O", 0.2514, 0.5996, 0.5981], ["O", 0.0519, 0.6137, 0.4649], ["O", 0.763, 0.2603, 0.8985], ["O", 0.4696, 0.6738, 0.4967], ["O", 0.6049, 0.6023, 0.163], ["O", 0.7463, 0.8724, 0.7025], ["O", 0.2586, 0.0102, 0.6421], ["O", 0.8504, 0.6904, 0.3394], ["O", 0.0295, 0.1334, 0.9708], ["Ga", 0.9473, 0.0225, 0.6583], ["O", 0.8351, 0.2715, 0.5671], ["O", 0.562, 0.943, 0.5379], ["Ga", 0.4754, 0.5093, 0.8472], ["Ti", 0.1688, 0.9859, 0.513], ["Ga", 0.0076, 0.7706, 0.7841], ["O", 0.3832, 0.5791, 0.2645], ["O", 0.4855, 0.279, 0.7386], ["O", 0.0308, 0.8939, 0.4227], ["O", 0.8583, 0.1952, 0.1012], ["O", 0.1466, 0.704, 0.8356], ["O", 0.4906, 0.0098, 0.3026], ["Ga", 0.9719, 0.5244, 0.0846], ["Ti", 0.3409, 0.7201, 0.5884], ["Ga", 0.7381, 0.7715, 0.2509], ["Ti", 0.6731, 0.6198, 0.0177], ["O", 0.3783, 0.3916, 0.9005], ["O", 0.7915, 0.2942, 0.3505], ["O", 0.5125, 0.9882, 0.7767], ["O", 0.8344, 0.4095, 0.7584], ["O", 0.6662, 0.7368, 0.9039], ["O", 0.9697, 0.4816, 0.2432], ["O", 0.5215, 0.1726, 0.9864], ["O", 0.1472, 0.0141, 0.1576], ["O", 0.3323, 0.2318, 0.2849], ["Ga", 0.7705, 0.1904, 0.2318], ["Ga", 0.2591, 0.9254, 0.0723], ["Ga", 0.1114, 0.7509, 0.4174], ["Ti", 0.1893, 0.4603, 0.5541], ["O", 0.3671, 0.0341, 0.1155], ["O", 0.0848, 0.6229, 0.065], ["O", 0.0217, 0.3163, 0.4097], ["O", 0.7795, 0.7462, 0.1017], ["O", 0.6177, 0.5007, 0.9254], ["O", 0.037, 0.0989, 0.5408], ["Ga", 0.1007, 0.3724, 0.2754], ["Ga", 0.9157, 0.5038, 0.6613], ["O", 0.164, 0.7099, 0.2738], ["O", 0.9882, 0.3881, 0.9886], ["Ga", 0.6774, 0.9993, 0.6271], ["Ti", 0.8537, 0.1205, 0.941], ["Ti", 0.2857, 0.7472, 0.8839], ["Ti", 0.574, 0.5639, 0.5772], ["O", 0.9017, 0.1283, 0.7721], ["O", 0.9102, 0.0965, 0.3103], ["O", 0.8821, 0.8063, 0.8868], ["O", 0.8461, 0.4995, 0.5089]]}, "run_times": ["r²SCAN and HSE06 on the channel in our DFT code, 2 runs (3 to 12 atoms): 10 to 58 s each on 16 vCPUs (AMD EPYC).", "melt, quench and vibrations of the glass with PET-MAD, 6 runs (110 atoms): 2,395 to 4,242 s each on 4 vCPUs (AMD EPYC).", "r²SCAN relaxation of the glass in our DFT code, 6 runs (110 atoms): 220 to 949 s each on 16 vCPUs (AMD EPYC, Intel Xeon).", "levels of the glass in our DFT code, once with HSE06 and twice with dielectric-dependent PBE0, 6 runs (110 atoms): 337 to 811 s each on 16 vCPUs (AMD EPYC, Intel Xeon).", "melt and quench of the film with PET-MAD, 16 runs (144 atoms): 2,376 to 3,022 s each on 4 vCPUs (AMD EPYC).", "relaxation of the sheet on the film with PET-MAD and D3, 16 runs (180 atoms): 436 to 710 s each on 4 vCPUs (AMD EPYC).", "r²SCAN+rVV10 relaxation of the stack in our DFT code, 16 runs (180 atoms): 80 to 238 s each on 16 vCPUs (AMD EPYC, Intel Xeon)."]}